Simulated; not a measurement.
{"formula": "Li5TaO5", "space_group": "C2/m", "property": "point defect", "of": {"defect": "Ta on Li's site", "site": ["Li", "4i", 0.2856, 0, 0.1535]}, "method": {"name": "HSE06 supercell at one k-point, with the atoms held where r²SCAN left them after a search in PBEsol, and corrected for its size", "program": "VASP 6.6.1, with our DFT code for the band gap and the permittivities, and pydefect 0.10.1 for the correction", "known_error": "This sort of defect wasn't checked systematically, but donors' levels deeper than 0.1 eV were 0.3 eV from measured ones on average, and anion vacancies' 0.5 eV."}, "notes": ["Each charge's spin was chosen at a k-point that splits degenerate levels, and in PBEsol unless another came close there, so a higher one may be the true one. Only the nearest neighbours are listed, so longer bonds may be left out.", "In such a compound of Ta, HSE06's gap may be too wide as well as too narrow, and the levels' depths err with it.", "The remaining notes are on the crystal's structure and ground state.", "In a wide-gap oxide of Ti, V, Nb, Ta, Mo or W, the gap in r²SCAN is typically 0 to 15% below the measured edge of absorption, by our tests."], "caution": "Some of these results are doubtful; see the notes after them.", "values": {"host_band_gap_eV": 5.37, "stable_charges": [4, 3, 2, 0, -1], "further_charges_may_be_stable": true, "transition_levels": [{"charges": "+4/+3", "above_valence_band_eV": 3.29, "below_conduction_band_eV": 2.07}, {"charges": "+3/+2", "above_valence_band_eV": 3.97, "below_conduction_band_eV": 1.39}, {"charges": "+2/0", "above_valence_band_eV": 4.27, "below_conduction_band_eV": 1.1}, {"charges": "0/-1", "above_valence_band_eV": 4.87, "below_conduction_band_eV": 0.49}]}, "structure": {"cell": {"a": 9.709, "b": 3.993, "c": 5.794, "beta": 108.64}, "sites": [["Li", "2a", 0, 0, 0], ["Li", "4i", 0.2856, 0, 0.1535], ["Li", "4i", 0.3081, 0, 0.6393], ["Ta", "2c", 0, 0, 0.5], ["O", "2d", 0, 0.5, 0.5], ["O", "4i", 0.1459, 0, 0.3265], ["O", "4i", 0.1569, 0, 0.8177]], "relaxed_in": "r²SCAN", "starting_structure": "a calculated one from the Materials Project"}, "ground_state": {"method": "r²SCAN", "program": "our DFT code", "energy_above_hull_meV_per_atom": 4, "magnetic_order": "none"}, "notes_on_the_results": {"notes": ["Charges from +4 to −2 were calculated, in a supercell of 88 atoms whose images lie 9.7 Å apart. There, at one mean-value k-point, away from Γ, VASP relaxed 34 defect structures with PBEsol, and then, with r²SCAN, the best at each charge that the defect held. A relaxation stops, often at its first step in the second functional, once it is predicted to gain under 4 meV more in the first or 8 meV in the second, and that gain is counted. One that runs out of steps may have up to 50 meV left. The size correction (after Kumagai and Oba) uses a static permittivity of 12 to 33 by axis. Of three sites it is on the one that is lowest at a charge of +4, by 1.62 and 3.03 eV in PBEsol. Its other charges were started only there, and on another site its levels may differ.", "VASP then ran HSE06 on seven of the defect's structures and on the perfect cell, with the atoms held. Those are the states that were stable in r²SCAN or might become so, with any other spin that lay lowest in PBEsol but that neither of the two could hold, and the hybrid hasn't tested any other charge. The valence-band top is the perfect cell's highest level, moved by r²SCAN's step from its k-point to the true top, and the gap of 5.4 eV is HSE06's by our DFT code. These values leave out spin–orbit coupling, which narrows the ground state's gap by 0.05 eV.", "A carrier is widely spread in the hybrid. In so small a cell its exchange with itself and the size correction then make its level too deep, so that isn't settled.", "A charge of −2 isn't counted, since its last carriers are probably the band's own, which only so small a cell holds near the defect.", "As the Fermi level rises through the gap, the defect's charge seems to go from +4 to +3, then +2, then 0, then −1, then −2. (+4/+3) lies 3.29 eV above the valence-band top and 2.07 eV below the conduction-band bottom. (+3/+2) lies 3.97 eV above the valence-band top and 1.39 eV below the conduction-band bottom. (+2/0) lies 4.27 eV above the valence-band top and 1.10 eV below the conduction-band bottom. It takes more than one electron at once, but there the charge +1 lies 0.05 eV higher, so near that a negative U isn't shown. (0/−1) lies 4.87 eV above the valence-band top and 0.49 eV below the conduction-band bottom. (−1/−2) isn't settled, and came out 5.14 eV above the valence-band top and 0.22 eV below the conduction-band bottom.", "Counting from the valence-band top, the study from r²SCAN's energies, in the same gap, has (+4/+3) at 3.23 eV; (+3/+2) at 4.05 eV; (+2/+1) at 4.22 eV; (+1/0) at 4.23 eV; (0/−1) at 4.75 eV.", "At a charge of +4, it has 5 O at 1.85 to 2.06 Å, where Li had 4 O at 1.93 to 2.07 Å. At a charge of +3, with one unpaired electron and 57% of the atoms' spin on one Ta, it has 5 O at 1.87 to 2.12 Å, where Li had 4 O at 1.93 to 2.07 Å. At a charge of +2, it has 4 O at 1.88 to 2.09 Å, where Li had 4 O at 1.93 to 2.07 Å (of which 1 O is now 2.37 Å away), and lies 0.4 Å off the site. At a charge of 0, with two unpaired electrons and 72% of the atoms' spin on one Ta, it has 5 O at 2.06 to 2.25 Å, where Li had 5 O at 1.93 to 2.39 Å, and lies 0.4 Å off the site. At a charge of −1, with three unpaired electrons and 66% of the atoms' spin on one Ta, it has 5 O at 2.14 to 2.23 Å, where Li had 5 O at 1.93 to 2.39 Å, and lies 0.5 Å off the site.", "At a charge of −2 a carrier has a wide orbital, which in so small a cell gains up to 0.15 eV too much by exchange with itself, so it may be bound that much less.", "Where Ta has a partly filled d or f shell, its levels are less sure, since its structures and spins come from semilocal functionals, and a hybrid too can misplace such a shell. That near the conduction-band bottom, and at so high a charge, (−1/−2) may not lie in the gap at all, given the error of the correction for the cell's size.", "The remaining notes are on the crystal's structure and ground state.", "Learned potentials relaxed some other structures of this formula and put them higher, and DFT didn't calculate them, so one may still be lower."]}, "run_times": {"this_property": ["Our DFT code, r²SCAN single point (11 atoms, 100 k-points): 6 s on 4 vCPUs (AMD EPYC).", "Our DFT code, HSE06 single point with band energies (11 atoms, 50 k-points, bands at 5 k-points): 25 s on 16 vCPUs (AMD EPYC).", "Our DFT code, r²SCAN single point with band energies (11 atoms, 240 k-points, bands at 4 k-points): 8 s on 4 vCPUs (AMD EPYC).", "Our DFT code, r²SCAN DFPT Γ-point phonons, permittivity and Born charges with their ground state (11 atoms, 100 k-points, further k-points of its own for the field's response): 19 s on 16 vCPUs (AMD EPYC).", "pydefect, finite-size charge corrections, 41 runs: 2 to 4 s each on 4 vCPUs, summing to 1.8 min.", "Its runs, timed or not, include those on the perfect crystal, and the semilocal search for the defect's structures."]}}